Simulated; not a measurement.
{"formula": "Zr3Co2IrGa3", "space_group": "P-62m", "property": "Mössbauer parameters", "of": {"nucleus": "193Ir"}, "method": {"name": "r²SCAN", "program": "dft", "known_error": "These runs use the DFT code's usual PAW data, as the ground state did."}, "notes": ["The hyperfine field rests on the calculated magnetic order, leaves out its orbital and dipolar parts, which can be as large, and isn't given as a value. It has hardly been tested at this nucleus, and may be several times off.", "Spin–orbit coupling is left out, which can move the gradients at and beside Ir. In our tests it moved some heavy elements' by next to nothing, and Bi's in Bi₂Se₃ by over half.", "The gradients are those of the magnetic state, whose order, uneven filling of the orbitals or slight distortion can give a site a gradient or an asymmetry that the structure's symmetry forbids.", "The remaining notes are on the crystal's structure and ground state.", "r²SCAN puts the magnetic metals Cr, Fe and Co too low in energy beside many of their compounds, so one that has been made can seem unstable, most of all where that element is among its competing phases.", "r²SCAN can give a metal moments that are too large, or that the real one lacks, and can choose the wrong order."], "structure": {"cell": {"a": 7.037, "c": 3.387}, "sites": [["Zr", "3f", 0.4016, 0, 0], ["Co", "2d", "1/3", "2/3", 0.5], ["Ir", "1a", 0, 0, 0], ["Ga", "3g", 0.7253, 0, 0.5]], "relaxed_in": "r²SCAN", "starting_structure": "a calculated one from the Open Quantum Materials Database"}, "values": {"sites": {"Ir": {"isomer_shift_mm_per_s": 0.63, "quadrupole_splitting_mm_per_s": 4.78, "Vzz_1e21_V_per_m2": 31.0, "asymmetry": 0, "Vzz_axis": "along c", "contact_hyperfine_field_T": null}}}, "ground_state": {"method": "r²SCAN", "program": "dft", "energy_above_hull_meV_per_atom": 33, "magnetic_order": "antiferromagnetic"}, "notes_on_the_results": {"notes": ["The parameters are for atoms at rest. Velocities are for the γ ray of 73 keV. The splitting has the sign of eQVzz, for the ground level's tabulated quadrupole moment Q of +751 mb (Stone, IAEA, INDC(NDS)-0833, 2021).", "At Ir the calculation gives a contact hyperfine field of zero.", "By Löwdin's projections in the DFT code, Ir's d orbitals hold 8.06 electrons, and dxy + dx²−y² − (dxz + dyz)/2 − dz² is +0.04, with z along the axis of Vzz. These counts move charge from anions to cations, so they compare only between sites with like neighbours, and to about 0.03 electron. A positive imbalance makes Vzz more positive, but uneven p orbitals, which aren't counted, often outweigh it.", "The isomer shift is against Ir metal, from the density at the nucleus by a straight line that is fitted to the measured shifts of 7 sites. So few sites make the known error itself unsure, and five of them are complex ions, which we calculated in salts of our own choice."]}, "run_times": {"this_property": ["r²SCAN single point with electric field gradients (9 atoms, 3,456 k-points, spin-polarised): 1.7 min on 16 vCPUs (Intel Xeon).", "r²SCAN single point with electric field gradients on a coarser k-mesh as a check (9 atoms, 1,539 k-points, spin-polarised): 4.6 min on 4 vCPUs (Intel Xeon).", "r²SCAN single point (9 atoms, 735 k-points, spin-polarised): 49 s on 16 vCPUs (AMD EPYC).", "Together these used 59 vCPU-minutes."]}}